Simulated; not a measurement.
{"formula": "PdZn", "space_group": "C2/m", "property": "plasma frequency and Fermi velocity", "method": {"name": "r²SCAN", "program": "The DFT code and BoltzTraP2 26.3.1", "known_error": "In our tests on 28 metals, its plasma frequencies missed the measured ones by 13% in the median and were mostly too high, most of all in the magnets Fe and FeSn, at 1.7 and 2.6 times the measured."}, "notes": ["BoltzTraP2 interpolated the bands from 1018 irreducible k-points. The sums over the Fermi surface are at 300 K, without spin–orbit coupling. The plasma frequency is Drude's, unscreened. All electrons are taken to have one mean free path λ, which isn't calculated. Correlations that make electrons heavier are left out."], "caution": "The crystal's structure or ground state is in some doubt; see the notes after the results.", "structure": {"cell": {"a": 9.387, "b": 2.857, "c": 4.398, "beta": 106.75}, "sites": [["Pd", "4i", 0.1169, 0, 0.3079], ["Zn", "4i", 0.3734, 0, 0.1868]], "relaxed_in": "r²SCAN", "starting_structure": "a calculated one from the Alexandria database"}, "values": {"plasma_frequency_eV": 6.96, "rms_fermi_velocity_1e5_m_per_s": 10.2, "resistivity_times_mean_free_path_1e-16_ohm_m2": 10.7, "lowest_plasma_frequency_eV": 5.99, "highest_plasma_frequency_eV": 8.11, "resistivity_times_mean_free_path_along_best_axis_1e-16_ohm_m2": 8.15, "resistivity_times_mean_free_path_along_worst_axis_1e-16_ohm_m2": 13.8}, "ground_state": {"method": "r²SCAN", "program": "dft", "energy_above_hull_meV_per_atom": 71, "magnetic_order": "none"}, "notes_on_the_results": {"notes": ["The plasma frequency is 8.11 eV at 25° from c, 6.61 at 14° from [101] and 5.99 along b, with a root mean square of 6.96. On their own k-mesh, these sums have 0.25 states per eV and atom at the Fermi level.", "The resistivity times λ is 8.15 × 10⁻¹⁶ Ω m² at 22° from c, 11.8 at 11° from [101] and 13.8 along b, with a harmonic mean of 10.7.", "The remaining notes are on the crystal's structure and ground state.", "The crystal lies 71 meV per atom above another structure of this formula, a measured one (COD 1538775) in space group P4/mmm."]}, "run_times": {"this_property": ["r²SCAN single point with band energies, 2 runs (4 atoms, 864 k-points): 14 s (bands at 348 k-points) and 18 s (bands at 320 k-points) on 4 vCPUs (Intel Xeon).", "r²SCAN single point with band energies (4 atoms, 864 k-points, bands at 1,018 k-points): 9 s on 16 vCPUs (Intel Xeon).", "BoltzTraP2, band interpolation and Boltzmann transport, 2 runs (4 atoms, 3 bands): 8 s (348 irreducible k-points) and 9 s (1,018 irreducible k-points) on 4 vCPUs (AMD EPYC).", "Together these used 5.7 vCPU-minutes."]}}